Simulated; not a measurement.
{"formula": "Ni2CuAl", "space_group": "Cmmm", "property": "optical response and colour of a metal", "method": {"name": "r²SCAN", "program": "dft", "known_error": "In our tests on 21 metals, its reflectance near 633 nm missed the measured one by 4 percentage points in the median, but by 19 to 28 in copper, TiN and AuAl₂, and in an earlier test by 38 in VN."}, "notes": ["The spectrum is that of independent particles, without local fields or spin–orbit coupling. The free electrons' damping isn't calculated, but taken as 0.1 eV. The transitions between bands are smeared by 0.1 eV, and their lifetimes, which would smooth peaks and dips, are left out.", "A reflectance is a flat surface's at normal incidence, and the colour is that of its mirror reflection in daylight. They and ε are means over polarisations. The film is free-standing and has that mean ε, and the sunlight is AM1.5G. The sphere is far smaller than the wavelength, and a value for a range is a mean over photon energy.", "r²SCAN puts the filled d bands of Cu too high, so any transitions from them begin too low, in a true metal by some tenths of an eV.", "The lowest plasmon is taken as the first energy at which ε₁ rises through zero with an ε₂ under 2, or under 5 if that zero is sharp. The strongest peak of energy loss can lie far higher. Over 8 eV ε₁ often grazes zero, so the plasmon can be many eV wide, and another zero could have counted. Its energy hasn't been tested against measurement."], "structure": {"cell": {"a": 5.237, "b": 6.378, "c": 2.703}, "sites": [["Ni", "4e", 0.25, 0.25, 0], ["Cu", "2c", 0.5, 0, 0.5], ["Al", "2d", 0, 0, 0.5]], "relaxed_in": "r²SCAN", "starting_structure": "a calculated one from the Alexandria database"}, "values": {"unscreened_plasma_energy_of_free_electrons_eV": 5.38, "least_unscreened_plasma_energy_over_polarisations_eV": 4.2, "polarisation_of_plasmon_and_onset": "along b", "lowest_plasmon_eV": 16.42, "interband_onset_eV": null, "reflectance_percent": {"450 nm": 52, "550 nm": 58, "633 nm": 62, "650 nm": 62}, "permittivity_at_633_nm": {"ε1": -7.5, "ε2": 18}, "interband_ε2": {"0.5 eV": 30, "0.75 eV": 32, "1 eV": 36, "1.25 eV": 34, "1.5 eV": 25, "2 eV": 17, "3 eV": 9.6, "5 eV": 10}, "plasmonic_quality_−ε1/ε2_at_633_nm": 0.42, "colour_CIELAB": {"L*": 81, "a*": 2, "b*": 6, "C*": 6}, "sunlight_absorbed_by_an_opaque_piece_percent": 37, "daylight_through_a_10_nm_film_percent": 29, "width_of_hyperbolic_range_eV": 0.0, "absorption_of_a_small_sphere_in_water_um2_per_um3": {"400 to 700 nm": 21, "700 to 1350 nm": 4.6}, "mean_interband_ε2_from_800_to_2500_nm": 32}, "ground_state": {"method": "r²SCAN", "program": "dft", "energy_above_hull_meV_per_atom": 46, "magnetic_order": "none"}, "notes_on_the_results": {"notes": ["The free electrons' plasma energy is 5.38 eV (4.2 along a, 6.8 along b and 4.9 along c). The plasmon is given for light polarised along b, where the crystal conducts best. That polarisation's ε₁ first rises through zero at 4.45 eV, but with an ε₂ of 6.5 that is too damped to count as a plasmon. The lowest zero that is sharp, or has little loss, is the plasmon at 16.42 eV.", "Up to 8 eV, the mean ε₂ of the transitions between bands has local peaks of 37 at 1.1 eV and 10 at 5.3 eV. For light polarised along b, the ε₂ of the transitions between bands is already over 1 at 0.3 eV, the lowest energy that is looked at, so no onset is given. A clear window, in which it stays under 1 just above the plasmon, is looked for only where the plasmon lies under 5 eV.", "At 633 nm, by axis, ε is −4.3 + 18i along a, −12 + 15i along b and −6.4 + 20i along c. Depending on the polarisation, it reflects 57% along a, 68% along b and 61% along c, a contrast of 11 points.", "Between 0.5 and 5 eV, a small sphere of it in water absorbs with its most prominent peak at 4.40 eV, where its cross-section for each volume is 49 μm² per μm³ and ε is −0.14 + 6.7i for the polarisation that absorbs most. The sphere's plasmon needs ε₁ near −3.5 and a small ε₂.", "From 3.59 eV to 4.45 eV, ε₁ is negative for one polarisation and positive for another, and that is the widest of several such stretches. But to count as hyperbolic it has to be larger in size than ε₂ in both, and no such range is 0.05 eV wide. Within that stretch it comes nearest at 3.89 eV, where ε is 0.12 + 9.6i along a, −0.71 + 7.5i along b and 0.55 + 5.8i along c.", "The remaining notes are on the crystal's structure and ground state.", "The crystal lies 46 meV per atom above another structure of this formula, one built by analogy with a form of Pt₂CuAl, in space group P4/mmm."]}, "run_times": {"this_property": ["r²SCAN single point with independent-particle optics (4 atoms, 1,296 k-points, 648-point k-mesh for the optics, 56 bands, k·p interpolation between the k-points): 2.1 min on 4 vCPUs (Intel Xeon)."]}}